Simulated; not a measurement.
{"material": "amorphous B₀.₈Mg₀.₂O₁.₂N₀.₁₃ on GaN", "family": "amorphous insulators on GaN and silicon carbide", "design": {"channel": "GaN", "host": "B", "guest": "Mg", "share": 0.2, "nitrogen": 0.1}, "what": "one cell of amorphous B₀.₈Mg₀.₂O₁.₂N₀.₁₃", "formula": "Mg12B48N8O72", "method": "Quenched from the melt with the learned potential PET-MAD, which also gave the vibrations, and relaxed with its cell in r²SCAN (our DFT code). The gap with vibrations is from one snapshot, so its difference from the gap at rest is noisy. A gap is at Γ. It passes over one filled level for every 20 anions, and up to as many empty ones that are spread over fewer than ten atoms. The optical permittivity is from r²SCAN in VASP.", "check_against_measurements": {"summary": "Barriers for holes were compared with 18 photoemission values from three groups, mostly of simple oxides on GaN. A change of insulator within one group's values was 0.63 eV off, against 1.03 eV for predicting no change, but among the metal oxides alone it was hardly better than predicting no change. Barriers for electrons failed the same check (1.6 eV off, no better than no change), and oxynitrides, the interface's own dipole and the other properties are unchecked.", "properties": {"barrier for holes": {"bar": "missed, with an error in a change of 0.63 eV, where 0.5 was allowed and predicting no change gives 1.03", "least_change_taken_as_resolved": "0.65 eV"}}, "failed": {"barrier for electrons": "an error in a change of 1.63 eV, against a bar of 0.50 and 1.60 for predicting no change"}}, "known_limit": "Against 12 measured cases on GaN and SiC, ten of this method's conduction edges were within about 0.8 eV, as often high as low. MgO's was about 3 eV too low, and that of an oxide of Al and Ti 1.5 eV too high. So a change in the barrier for electrons between insulators was no better than predicting none.", "caveats": ["By our own rule, a cell is partly crystallised if its cations' strongest Bragg peak is over half a perfect crystal's. Glassy ones have 0.15 to 0.4 of it, and some lie between.", "The hybrid's gaps of these glasses can miss those of real films by about 2 eV either way. Silica's is 9.9 eV against a measured 8.9 (Afanas'ev and Stesmans, 2000), and MgO's barriers on GaN are 2.3 eV for holes and 0.1 for electrons, against a measured 1.2 and 2.8 (Supardan and colleagues, 2019)."], "quench_ps": 14.7, "partly_crystallised": false, "density_g_cm3": 1.861, "optical_permittivity_zz": 2.192, "gap_ev": {"r2scan": 4.624, "hse06": 5.684, "dielectric_dependent_pbe0": 8.341, "dielectric_dependent_pbe0_with_vibrations": 8.019}, "cations": {"B": {"anions_around": 2.896, "median_bond_angstrom": 1.374}, "Mg": {"anions_around": 4.75, "median_bond_angstrom": 2.03}}, "largest_force_left_ev_angstrom": 0.056, "structure_from_learned_potential": {"lattice_angstrom": [[12.312, 0.0, 0.0], [0.0, 12.312, 0.0], [0.0, 0.0, 12.312]], "sites_fractional": [["Mg", 0.0101, 0.503, 0.8455], ["O", 0.6343, 0.8281, 0.4822], ["O", 0.6304, 0.102, 0.5149], ["B", 0.422, 0.2053, 0.3164], ["O", 0.3629, 0.0659, 0.8155], ["Mg", 0.4328, 0.5021, 0.9716], ["B", 0.0714, 0.88, 0.8214], ["O", 0.0637, 0.3433, 0.8816], ["O", 0.5431, 0.5035, 0.1189], ["B", 0.5594, 0.8932, 0.9139], ["O", 0.7967, 0.5734, 0.7185], ["O", 0.9624, 0.3272, 0.2241], ["O", 0.1641, 0.5521, 0.4973], ["B", 0.0026, 0.7025, 0.8804], ["O", 0.7773, 0.7531, 0.7859], ["O", 0.9556, 0.6471, 0.4396], ["B", 0.8888, 0.8754, 0.9167], ["Mg", 0.8571, 0.8586, 0.6946], ["B", 0.4651, 0.2994, 0.9417], ["B", 0.3638, 0.0218, 0.3939], ["O", 0.5326, 0.9163, 0.6191], ["O", 0.5033, 0.8391, 0.8482], ["B", 0.7249, 0.3665, 0.6315], ["B", 0.5003, 0.9237, 0.2607], ["O", 0.9795, 0.2615, 0.04], ["O", 0.8566, 0.955, 0.8376], ["O", 0.7285, 0.2597, 0.8104], ["O", 0.1701, 0.898, 0.8551], ["B", 0.7488, 0.1975, 0.7183], ["B", 0.7166, 0.7546, 0.4603], ["O", 0.259, 0.1846, 0.6012], ["O", 0.6855, 0.2681, 0.9923], ["B", 0.9068, 0.2846, 0.1403], ["Mg", 0.717, 0.9788, 0.0976], ["B", 0.1976, 0.1752, 0.6901], ["B", 0.5486, 0.6297, 0.8084], ["N", 0.1024, 0.6409, 0.8868], ["O", 0.0359, 0.9202, 0.7161], ["N", 0.7161, 0.4512, 0.4063], ["B", 0.0773, 0.7848, 0.3051], ["O", 0.863, 0.0007, 0.1801], ["O", 0.5292, 0.1516, 0.7648], ["B", 0.4392, 0.914, 0.5519], ["O", 0.1091, 0.116, 0.431], ["O", 0.0145, 0.0766, 0.0841], ["B", 0.0925, 0.5288, 0.2202], ["B", 0.0782, 0.1485, 0.3284], ["B", 0.446, 0.1326, 0.8363], ["O", 0.2498, 0.98, 0.4157], ["O", 0.8068, 0.2551, 0.1425], ["O", 0.1829, 0.2545, 0.766], ["O", 0.8196, 0.5886, 0.3154], ["O", 0.4867, 0.5657, 0.2918], ["B", 0.3467, 0.3733, 0.4004], ["O", 0.1527, 0.5991, 0.1595], ["B", 0.2468, 0.7152, 0.6947], ["B", 0.382, 0.5363, 0.2803], ["N", 0.323, 0.4889, 0.375], ["O", 0.126, 0.9659, 0.5529], ["O", 0.1421, 0.0784, 0.7117], ["Mg", 0.4552, 0.7924, 0.7089], ["N", 0.7183, 0.2474, 0.6184], ["O", 0.4649, 0.3716, 0.8582], ["O", 0.4079, 0.3174, 0.329], ["Mg", 0.2261, 0.8329, 0.4987], ["Mg", 0.6597, 0.5778, 0.615], ["B", 0.9244, 0.5989, 0.3407], ["B", 0.1648, 0.0292, 0.4646], ["O", 0.0027, 0.7996, 0.2374], ["O", 0.6116, 0.9476, 0.9817], ["N", 0.2739, 0.5755, 0.9992], ["B", 0.1223, 0.2478, 0.861], ["O", 0.6223, 0.6621, 0.1885], ["B", 0.2524, 0.5729, 0.1135], ["B", 0.5713, 0.1095, 0.2012], ["B", 0.6229, 0.7742, 0.2069], ["O", 0.3368, 0.545, 0.1803], ["B", 0.7298, 0.2123, 0.9122], ["Mg", 0.5098, 0.1, 0.6132], ["N", 0.9867, 0.8166, 0.8766], ["O", 0.9135, 0.634, 0.8587], ["O", 0.5693, 0.9988, 0.2131], ["B", 0.7414, 0.5629, 0.3981], ["N", 0.6984, 0.641, 0.4702], ["O", 0.5379, 0.5969, 0.9029], ["O", 0.6562, 0.1397, 0.137], ["O", 0.8441, 0.8672, 0.0125], ["O", 0.371, 0.8301, 0.566], ["O", 0.3273, 0.6993, 0.754], ["B", 0.24, 0.5245, 0.4388], ["O", 0.0045, 0.5621, 0.2749], ["O", 0.4211, 0.0099, 0.5007], ["B", 0.5535, 0.5796, 0.2013], ["O", 0.2999, 0.3353, 0.4924], ["B", 0.0709, 0.3315, 0.2476], ["B", 0.3383, 0.2583, 0.565], ["O", 0.4696, 0.3512, 0.0453], ["B", 0.0415, 0.1579, 0.0173], ["B", 0.5526, 0.3908, 0.112], ["O", 0.1698, 0.7311, 0.6273], ["O", 0.6348, 0.4242, 0.6548], ["B", 0.1005, 0.9898, 0.6592], ["O", 0.1494, 0.7717, 0.376], ["O", 0.4993, 0.1802, 0.2428], ["O", 0.3584, 0.1363, 0.372], ["O", 0.5547, 0.6583, 0.7086], ["B", 0.8721, 0.4996, 0.6756], ["B", 0.6878, 0.1901, 0.5172], ["O", 0.0054, 0.0868, 0.2757], ["B", 0.8256, 0.6605, 0.7901], ["O", 0.7159, 0.244, 0.4171], ["N", 0.1162, 0.1587, 0.932], ["O", 0.7123, 0.8317, 0.1877], ["O", 0.4476, 0.1915, 0.9361], ["B", 0.9936, 0.3551, 0.9712], ["O", 0.7986, 0.0992, 0.7322], ["O", 0.4098, 0.9501, 0.3162], ["O", 0.8215, 0.7938, 0.4387], ["B", 0.9549, 0.0551, 0.1795], ["B", 0.1901, 0.6148, 0.9403], ["O", 0.9805, 0.5166, 0.6839], ["O", 0.4405, 0.2535, 0.5982], ["B", 0.8094, 0.0544, 0.8338], ["O", 0.7279, 0.9125, 0.6319], ["O", 0.7782, 0.1104, 0.9254], ["B", 0.6427, 0.8911, 0.5756], ["O", 0.6325, 0.3367, 0.1598], ["O", 0.122, 0.2451, 0.2928], ["Mg", 0.2221, 0.0413, 0.8714], ["Mg", 0.5345, 0.3107, 0.723], ["Mg", 0.8673, 0.8383, 0.1677], ["Mg", 0.047, 0.6267, 0.5821], ["B", 0.6929, 0.25, 0.1083], ["O", 0.9336, 0.7493, 0.5938], ["O", 0.1293, 0.423, 0.2276], ["O", 0.5244, 0.8168, 0.242], ["O", 0.9454, 0.4466, 0.9849], ["B", 0.7175, 0.3488, 0.4052], ["O", 0.8298, 0.4093, 0.6275], ["B", 0.8985, 0.7337, 0.4921]]}, "structure_after_r2scan": {"lattice_angstrom": [[12.087, 0.092, 0.116], [0.092, 12.64, -0.001], [0.116, -0.001, 12.119]], "sites_fractional": [["Mg", 0.0105, 0.5062, 0.8526], ["O", 0.6241, 0.8138, 0.4988], ["O", 0.6412, 0.1076, 0.5114], ["B", 0.4116, 0.2022, 0.303], ["O", 0.3727, 0.0685, 0.8254], ["Mg", 0.4372, 0.5014, 0.9644], ["B", 0.0742, 0.8801, 0.8293], ["O", 0.0786, 0.3423, 0.8876], ["O", 0.5637, 0.4997, 0.1267], ["B", 0.5573, 0.8905, 0.9136], ["O", 0.7915, 0.5702, 0.7288], ["O", 0.9504, 0.3376, 0.2265], ["O", 0.1706, 0.5508, 0.5087], ["B", 0.0013, 0.7037, 0.8817], ["O", 0.7725, 0.7498, 0.7882], ["O", 0.9513, 0.64, 0.4465], ["B", 0.8856, 0.8766, 0.9156], ["Mg", 0.8541, 0.8533, 0.696], ["B", 0.4695, 0.3061, 0.9404], ["B", 0.3594, 0.0253, 0.3897], ["O", 0.5295, 0.9263, 0.6225], ["O", 0.5033, 0.8317, 0.8509], ["B", 0.7307, 0.3658, 0.6262], ["B", 0.495, 0.9258, 0.2533], ["O", 0.9882, 0.2639, 0.0472], ["O", 0.8536, 0.9519, 0.8325], ["O", 0.7534, 0.2608, 0.8044], ["O", 0.1712, 0.8998, 0.8689], ["B", 0.7658, 0.1989, 0.7099], ["B", 0.7075, 0.7417, 0.4699], ["O", 0.2605, 0.177, 0.5966], ["O", 0.6929, 0.2669, 0.987], ["B", 0.9056, 0.284, 0.143], ["Mg", 0.7162, 0.9761, 0.095], ["B", 0.2057, 0.1685, 0.693], ["B", 0.5498, 0.6418, 0.8165], ["N", 0.1041, 0.6429, 0.8814], ["O", 0.0412, 0.9216, 0.7237], ["N", 0.7029, 0.4496, 0.3995], ["B", 0.0789, 0.7861, 0.3058], ["O", 0.8602, 0.9999, 0.1844], ["O", 0.5336, 0.1603, 0.7619], ["B", 0.4367, 0.9232, 0.5522], ["O", 0.1014, 0.1219, 0.434], ["O", 0.0121, 0.0807, 0.0882], ["B", 0.0916, 0.5288, 0.2183], ["B", 0.0659, 0.1583, 0.3339], ["B", 0.453, 0.1389, 0.8398], ["O", 0.2446, 0.9861, 0.4169], ["O", 0.8104, 0.2401, 0.14], ["O", 0.1965, 0.2478, 0.7688], ["O", 0.8163, 0.5831, 0.3185], ["O", 0.4827, 0.5667, 0.2917], ["B", 0.3388, 0.3663, 0.3917], ["O", 0.1554, 0.5924, 0.1535], ["B", 0.2444, 0.7193, 0.6955], ["B", 0.3811, 0.5286, 0.2755], ["N", 0.3199, 0.4805, 0.3706], ["O", 0.1173, 0.9746, 0.5556], ["O", 0.1501, 0.0751, 0.7198], ["Mg", 0.4542, 0.7958, 0.7063], ["N", 0.7352, 0.2496, 0.6099], ["O", 0.4634, 0.3743, 0.8535], ["O", 0.3971, 0.3115, 0.314], ["Mg", 0.2208, 0.842, 0.5002], ["Mg", 0.6528, 0.5688, 0.6224], ["B", 0.9213, 0.5965, 0.3446], ["B", 0.1578, 0.0365, 0.4668], ["O", 0.0049, 0.8003, 0.2366], ["O", 0.6079, 0.9485, 0.9779], ["N", 0.2777, 0.5688, 0.9896], ["B", 0.1353, 0.246, 0.867], ["O", 0.6193, 0.6657, 0.1889], ["B", 0.2558, 0.5627, 0.1055], ["B", 0.5648, 0.106, 0.1889], ["B", 0.6194, 0.775, 0.2053], ["O", 0.341, 0.5298, 0.1712], ["B", 0.7415, 0.2123, 0.9057], ["Mg", 0.5171, 0.1018, 0.6097], ["N", 0.9856, 0.8149, 0.8782], ["O", 0.9102, 0.6359, 0.8673], ["O", 0.5681, 0.9984, 0.208], ["B", 0.7339, 0.5566, 0.4001], ["N", 0.6894, 0.6316, 0.4764], ["O", 0.5413, 0.6048, 0.9112], ["O", 0.654, 0.1354, 0.1272], ["O", 0.8396, 0.8732, 0.0136], ["O", 0.3665, 0.843, 0.5688], ["O", 0.3267, 0.7046, 0.754], ["B", 0.2425, 0.52, 0.4426], ["O", 0.0063, 0.5703, 0.2754], ["O", 0.4238, 0.0135, 0.4936], ["B", 0.5578, 0.5797, 0.2035], ["O", 0.294, 0.3282, 0.4868], ["B", 0.0603, 0.3385, 0.2521], ["B", 0.3366, 0.2518, 0.5568], ["O", 0.4784, 0.362, 0.0423], ["B", 0.0471, 0.16, 0.024], ["B", 0.5622, 0.3909, 0.1142], ["O", 0.1678, 0.7361, 0.6267], ["O", 0.6343, 0.4167, 0.6518], ["B", 0.102, 0.9927, 0.6664], ["O", 0.1503, 0.773, 0.3789], ["O", 0.4834, 0.1735, 0.221], ["O", 0.3528, 0.1371, 0.3681], ["O", 0.553, 0.662, 0.7128], ["B", 0.8709, 0.5011, 0.6799], ["B", 0.6973, 0.1943, 0.5097], ["O", 0.9902, 0.1017, 0.2809], ["B", 0.8212, 0.6586, 0.7969], ["O", 0.7178, 0.2475, 0.4063], ["N", 0.1265, 0.1592, 0.939], ["O", 0.7109, 0.8302, 0.1889], ["O", 0.4534, 0.2009, 0.9385], ["B", 0.0046, 0.3545, 0.9769], ["O", 0.8076, 0.0977, 0.7228], ["O", 0.4015, 0.9546, 0.3077], ["O", 0.8128, 0.7819, 0.4454], ["B", 0.9477, 0.0609, 0.1841], ["B", 0.1938, 0.6137, 0.9332], ["O", 0.9806, 0.519, 0.6899], ["O", 0.4411, 0.25, 0.5891], ["B", 0.8127, 0.0528, 0.8259], ["O", 0.7276, 0.9137, 0.6316], ["O", 0.7821, 0.1089, 0.919], ["B", 0.6396, 0.8881, 0.5814], ["O", 0.6356, 0.3267, 0.1611], ["O", 0.1092, 0.2535, 0.3002], ["Mg", 0.2291, 0.0381, 0.8812], ["Mg", 0.5269, 0.3125, 0.7139], ["Mg", 0.8679, 0.8431, 0.1702], ["Mg", 0.0486, 0.6276, 0.5876], ["B", 0.6948, 0.2425, 0.1041], ["O", 0.9332, 0.7471, 0.5982], ["O", 0.1232, 0.4241, 0.229], ["O", 0.5177, 0.8207, 0.2362], ["O", 0.9515, 0.4429, 0.9905], ["B", 0.7129, 0.3496, 0.3936], ["O", 0.8323, 0.4169, 0.6229], ["B", 0.8942, 0.7265, 0.4979]]}, "run_times": ["r²SCAN and HSE06 on the channel's crystal in our DFT code (4 atoms): 11 s on 16 vCPUs (Intel Xeon).", "melt, quench and vibrations of the glass with PET-MAD, 6 runs (140 atoms): 2,508 to 3,139 s each on 4 vCPUs (AMD EPYC).", "r²SCAN relaxation of the glass in our DFT code, 6 runs (140 atoms): 161 to 711 s each on 16 vCPUs (AMD EPYC, Intel Xeon).", "levels of the glass in our DFT code, once with HSE06 and twice with dielectric-dependent PBE0, 6 runs (140 atoms): 285 to 620 s each on 16 vCPUs (AMD EPYC, Intel Xeon).", "melt and quench of the insulator on the channel with PET-MAD, 10 runs (319 atoms): 1,240 to 3,210 s each on 16 vCPUs (AMD EPYC, Intel Xeon).", "r²SCAN relaxation of the stack in our DFT code, 10 runs (409 atoms): 488 to 840 s each on 16 vCPUs (AMD EPYC)."]}